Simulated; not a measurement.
{"formula": "BaRhIrGa2", "space_group": "I-4m2", "property": "electric field gradients and quadrupole couplings", "method": {"name": "r²SCAN", "program": "dft", "known_error": "These runs use's own PAW data, which differ from the ground state's."}, "notes": ["The gradients are for atoms at rest. Vzz is the tensor's principal value of largest size. A coupling is the size of eQVzz/h, for the isotope's tabulated quadrupole moment Q (Stone, IAEA, INDC(NDS)-0833, 2021).", "Spin–orbit coupling is left out, which can move the gradients at and beside Ir. In our tests it moved some heavy elements' by next to nothing, and Bi's in Bi₂Se₃ by over half."], "caution": "Some of these results are doubtful; see the notes after them.", "structure": {"cell": {"a": 4.415, "c": 10.604}, "sites": [["Ba", "2a", 0, 0, 0], ["Rh", "2c", 0, 0.5, 0.25], ["Ir", "2d", 0, 0.5, 0.75], ["Ga", "4e", 0, 0, 0.3553]], "relaxed_in": "r²SCAN", "starting_structure": "a calculated one from the Open Quantum Materials Database"}, "values": {"sites": {"Ba": {"Vzz_1e21_V_per_m2": -15.8, "asymmetry": 0.0, "isotope": "137Ba", "quadrupole_coupling_size_MHz": 90.3, "highest_NQR_line_MHz": 45.2}, "Rh": {"Vzz_1e21_V_per_m2": 6.79, "asymmetry": 0.0}, "Ir": {"Vzz_1e21_V_per_m2": 24.5, "asymmetry": 0.0, "Vzz_axis": "along c", "isotope": "191Ir", "quadrupole_coupling_size_MHz": 483, "highest_NQR_line_MHz": 241}, "Ga": {"Vzz_1e21_V_per_m2": 3.76, "asymmetry": 0.94, "isotope": "69Ga", "quadrupole_coupling_size_MHz": 15.6, "highest_NQR_line_MHz": 8.85}}}, "ground_state": {"method": "r²SCAN", "program": "dft", "energy_above_hull_meV_per_atom": 48, "magnetic_order": "none"}, "notes_on_the_results": {"notes": ["By Löwdin's projections in the DFT code, Ir's d orbitals hold 8.14 electrons, and dxy + dx²−y² − (dxz + dyz)/2 − dz² is −0.20, with z along the axis of Vzz. These counts move charge from anions to cations, so they compare only between sites with like neighbours, and to about 0.03 electron. A positive imbalance makes Vzz more positive, but uneven p orbitals, which aren't counted, often outweigh it.", "The gradient at Ir is less sure than the known error says.", "At Ba, Rh and Ga, a coarser mesh of k-points may change the gradient by up to a quarter, or by 0.04 × 10²¹ V/m² where it is small.", "Where the asymmetry is near 1, Vzz's sign and axis say little."]}, "run_times": {"this_property": ["r²SCAN single point with electric field gradients (5 atoms, 4,000 k-points): 70 s on 4 vCPUs (Intel Xeon).", "r²SCAN single point with electric field gradients on a coarser k-mesh as a check (5 atoms, 1,944 k-points): 27 s on 4 vCPUs (Intel Xeon).", "r²SCAN single point (5 atoms, 864 k-points): 16 s on 4 vCPUs (AMD EPYC).", "Together these used 7.5 vCPU-minutes."]}}